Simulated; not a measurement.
{"formula": "GaSe", "space_group": "P-6m2", "property": "electronic permittivity and Born charges", "method": {"name": "HSE06 perturbation theory, with the ions held, on the structure from r²SCAN+rVV10", "program": "dft", "known_error": "In our tests of HSE06 on 19 crystals without moments, the electronic permittivity was typically 2% from the measured one, and at worst 35% too low."}, "notes": ["The indices and the reflectance, at normal incidence, hold well below the gap and above the vibrations, and the polarisability is by Clausius and Mossotti's relation. A single permittivity is a mean over directions, and the single index and the reflectance follow from the mean electronic permittivity. The principal indices are listed lowest first, and the birefringence is their spread.", "Tensors have x along a and y in the plane of a and b, and a Born tensor is that of the atom at its site's listed position, with a row for each direction of the field. An element's sites are numbered in the structure's order.", "The structure's stability wasn't tested in HSE06.", "The remaining notes are on the crystal's structure and ground state.", "The gap in r²SCAN+rVV10 is typically 20 to 30% too narrow, by our tests."], "caution": "Some of these results are doubtful; see the notes after them.", "structure": {"cell": {"a": 3.755, "c": 16.064}, "sites": [["Ga", "2g", 0, 0, 0.0757], ["Ga", "2h", "1/3", "2/3", 0.4243], ["Se", "2g", 0, 0, 0.3523], ["Se", "2i", "2/3", "1/3", 0.1477]], "relaxed_in": "r²SCAN+rVV10", "starting_structure": "a measured one from the Crystallography Open Database"}, "values": {"electronic_permittivity": 6.66, "refractive_index": 2.58, "principal_refractive_indices": [2.35, 2.689, 2.689], "birefringence": 0.339, "reflectance_below_the_gap": 0.195, "electronic_polarisability_Å3_per_formula_unit": 7.65, "electronic_permittivity_tensor": [[7.23, 0, 0], [0, 7.23, 0], [0, 0, 5.52]], "born_charges_e": [{"site": "Ga1", "mean": 1.81, "tensor": [[2.25, 0, 0], [0, 2.25, 0], [0, 0, 0.91]]}, {"site": "Ga2", "mean": 1.81, "tensor": [[2.27, 0, 0], [0, 2.27, 0], [0, 0, 0.9]]}, {"site": "Se1", "mean": -1.8, "tensor": [[-2.26, 0, 0], [0, -2.26, 0], [0, 0, -0.89]]}, {"site": "Se2", "mean": -1.82, "tensor": [[-2.27, 0, 0], [0, -2.27, 0], [0, 0, -0.92]]}]}, "measured": ["The measured electronic permittivity is 7.45, in the basal plane, from channel spectra (Leung et al., Journal of Physics and Chemistry of Solids, 1966).", "Measured: electronic permittivity 6.71 (ε, single crystal, in the basal plane, 298 K, reflectance and transmittance).", "Measured: electronic permittivity 6.73 (ε, in the basal plane, infrared reflectivity).", "Measured: refractive index 2.993 (at 630 nm, in the basal plane, quoted from Abdullaev 1975).", "Measured: size of the birefringence 0.34 (hexagonal, P-6m2, approximate).", "Measured: size of the birefringence 0.34."], "ground_state": {"method": "r²SCAN+rVV10", "program": "dft", "energy_above_hull_meV_per_atom": 0, "magnetic_order": "none"}, "notes_on_the_results": {"notes": ["The field's k-mesh was a little too coarse. So the response is corrected by two thirds of the change that r²SCAN shows from that mesh to a converged one, since HSE06's electronic permittivity changed by about that share in our tests. Uncorrected, its mean is 6.57.", "Where the gap without exact exchange is narrow or closed, as it is here, HSE06's electronic permittivity can be far off."]}, "run_times": {"this_property": ["HSE06 single point (8 atoms, 72 k-points): 23 s on 16 vCPUs (AMD EPYC).", "HSE06 DFPT permittivity and Born charges with their ground state (8 atoms, 72 k-points): 5.4 min on 16 vCPUs (AMD EPYC).", "r²SCAN DFPT permittivity and Born charges with their ground state (8 atoms, 72 k-points): 2.2 min on 4 vCPUs (AMD EPYC).", "r²SCAN DFPT permittivity and Born charges with their ground state (8 atoms, 128 k-points, 784-point k-mesh for the field's response in a reduced basis): 3.6 min on 16 vCPUs (Intel Xeon).", "Together these used 2.7 vCPU-hours."]}}